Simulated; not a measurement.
{"formula": "Bi6TcO12", "space_group": "P-1", "property": "refractive index and optical absorption", "method": {"name": "r²SCAN by independent particles, moved to HSE06's gap, without excitons, local fields, phonons or spin–orbit coupling", "program": "dft", "known_error": "We have no test on magnets, and in our tests on 54 other crystals with direct gaps over 1.2 eV, it missed the refractive index measured below the gap by 3% on average."}, "notes": ["Spin–orbit coupling, which is left out, may change the gap and this spectrum.", "The onsets share the error of HSE06's gap. In our one test on a magnet of a 4d or 5d metal HSE06's gap was about 2 eV wider than the measured one, and in 44 magnetic insulators of 3d metals it missed by 0.7 eV on average.", "The remaining notes are on the crystal's structure and ground state.", "r²SCAN can choose the wrong magnetic order, or give one to a crystal that really has none."], "caution": "Some of these results are doubtful; see the notes after them.", "values": {"refractive_index_at_long_wavelengths": 2.59, "electronic_permittivity": 6.69, "refractive_index_at_589_nm": 2.86, "refractive_index_at_589_nm_by_polarisation": {"at 32° from a": 2.6, "at 50° from c": 2.96, "at 41° from c": 3.01}, "birefringence_at_long_wavelengths": 0.2, "birefringence_at_589_nm": 0.409, "abbe_number": null, "onset_of_direct_absorption_at_1_per_μm_eV": 1.79, "onset_above_band_gap_eV": 0.19, "onset_of_direct_absorption_at_10_per_μm_eV": 2.37, "direct_absorption_at_589_nm_per_μm": 1.9, "efficiency_of_an_ideal_solar_cell_0.5_μm_thick_by_direct_absorption_percent": 21.7}, "structure": {"cell": {"a": 6.68, "b": 6.777, "c": 6.781, "alpha": 97.48, "beta": 101.95, "gamma": 101.29}, "sites": [["Bi", "2i", 0.1564, 0.5881, 0.3007], ["Bi", "2i", 0.2843, 0.139, 0.5817], ["Bi", "2i", 0.4199, 0.7048, 0.8552], ["Tc", "1a", 0, 0, 0], ["O", "2i", 0.0055, 0.7322, 0.9297], ["O", "2i", 0.0719, 0.9692, 0.2925], ["O", "2i", 0.1633, 0.4017, 0.5335], ["O", "2i", 0.299, 0.074, 0.991], ["O", "2i", 0.4278, 0.5456, 0.1791], ["O", "2i", 0.4356, 0.791, 0.5538]], "relaxed_in": "r²SCAN", "starting_structure": "a calculated one from the Alexandria database"}, "ground_state": {"method": "r²SCAN", "program": "dft", "energy_above_hull_meV_per_atom": 37, "magnetic_order": "antiferromagnetic"}, "notes_on_the_results": {"notes": ["Every transition is moved up by 1.05 eV, which makes the least direct gap 1.63 eV, as in HSE06. The band gap in HSE06 is 1.60 eV, and without phonons nothing is absorbed between the two.", "The transition across r²SCAN's least direct gap is forbidden or nearly so: its Kane energy 2|p|²/m is under 0.01 eV. No transition at that point up to 3.0 eV higher has a mean Kane energy of 1 eV.", "Some polarisation reaches 1 per μm at 1.74 eV, and at 2.73 eV all of them do, a spread of 0.99 eV. The first polarisation lies at 14° from a and the last at 39° from c, 87° apart. In between, the strongest absorption falls back to 0.78 per μm, at 2.62 eV.", "Up to 9 eV, the mean ε₂, smoothed by 0.1 eV, has peaks of 2.1 at 2.4 eV, 5.9 at 3.4 eV and 7.6 at 6.3 eV.", "Light of 589 nm lies above the direct gap, so the index there is the real part of a complex one, which we haven't tested and which can change fast with the wavelength. The mean index doesn't rise from 656 nm to 486, where it is 2.81 and 2.77, so it has no Abbe number.", "Sunlight (AM1.5G) offers 25.5 mA/cm² above the band gap of 1.60 eV, of which a film 500 nm thick on a mirror, with no reflection at its front, absorbs 18.2. With only the radiative loss of a perfect absorber with that gap, a film's efficiency would be 21.7%. That is as uncertain as the absorption near the edge.", "The shift exceeds the gap that it corrects, so the strength of the absorption near the edge is uncertain. Where that absorption is strong, the index is uncertain too, even at long wavelengths. In a magnet one shift for all transitions is crude, and those within an ion's own shell, which colour many such crystals, are missing. With Bi, spin–orbit coupling could lower the edge by anything from almost nothing to about 1.2 eV, and no value from this spectrum is corrected for that. If p, d or f levels of Bi form a band edge, spin–orbit coupling mixes them, which can brighten a weak or forbidden transition, though not one that parity forbids, and can shrink the spread between polarisations.", "HSE06 can hold up moments and open a false gap in a compound of a 4d or 5d metal that is really a metal, as many ruthenates and molybdates are.", "The remaining notes are on the crystal's structure and ground state.", "The crystal's relaxation began in space group R-3 with 19 atoms in the primitive cell, and didn't keep that symmetry.", "Against the structure on which the magnetic orders were first compared, the lowest one's relaxation strains the crystal by up to 3.7% and shifts atoms by up to 0.20 Å.", "The ground state's band edges weren't searched for again with spin–orbit coupling, so its gap with that may be too wide.", "Without a U, the gap in r²SCAN of a compound with moments on an open d shell can be several times too narrow."]}, "run_times": {"this_property": ["HSE06 single point with band energies (38 atoms, 18 k-points, bands at 12 k-points, spin-polarised): 2.0 min on 32 vCPUs (Intel Xeon).", "r²SCAN single point with independent-particle optics (38 atoms, 216 k-points, 307 bands, k·p interpolation between the k-points, spin-polarised): 12 min on 16 vCPUs (Intel Xeon).", "r²SCAN single point with independent-particle optics (38 atoms, 216 k-points, 1 k-point for the optics, 60 empty bands, spin-polarised): 2.3 min on 16 vCPUs (AMD EPYC).", "Together these used 5.0 vCPU-hours."]}}